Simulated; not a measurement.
{"formula": "Sc4O4Se3", "space_group": "Amm2", "property": "Seebeck coefficient against doping and temperature", "of": {"carriers": "electrons"}, "method": {"name": "Boltzmann equation at a constant relaxation time, on r²SCAN's bands with spin–orbit coupling", "program": "The DFT code and BoltzTraP2 26.3.1", "known_error": "In our tests on 18 doped crystals with gaps under 1 eV in r²SCAN, it missed 76 measured coefficients by 24 μV/K in the median, and nine in ten by under 100. Our checks add no k-points between the lines that a note describes, so a value can occasionally be off by several times what they show, above all where many bands cross near an edge, as in a supercell."}, "notes": ["Each mass is that of one parabolic band with as many electrons and the same conductivity or Seebeck coefficient. Those are of the electrons alone, and count the undoped crystal's own among them.", "While one sign of carrier conducts, the coefficient depends on how the relaxation time changes with energy, and not on its length. The second set of values has scattering in proportion to the density of states, which in doped crystals missed measurements by more, nearly always falling short, and sometimes had the wrong sign.", "The highest power factor is sought among the dopings of 10¹⁷ to 10²¹ per cm³ that give the coefficient the carriers' own sign, and leave the Fermi level within 0.5 eV of the gap.", "Doping only moves the Fermi level in the static crystal's bands, which is crude at 10²¹ per cm³. Phonon drag and polarons are left out, and whether the crystal can be so doped or so heated isn't calculated."], "caution": "Some of these results are doubtful; see the notes after them.", "values": {"net_doping_per_cm3": [1e+18, 1e+19, 1e+20, 1e+21], "seebeck_coefficient_microvolt_per_K": {"300 K": [-526, -329, -141, -18], "600 K": [-594, -396, -199, -37], "900 K": [-479, -430, -234, -58]}, "seebeck_coefficient_with_scattering_by_density_of_states_microvolt_per_K": {"300 K": [-484, -291, -125, -9], "600 K": [-572, -374, -183, -16], "900 K": [-488, -410, -215, -26]}, "seebeck_coefficient_by_axis_microvolt_per_K": {"a": {"300 K": [-526, -330, -141, -18], "600 K": [-594, -396, -199, -37], "900 K": [-511, -430, -234, -58]}, "b": {"300 K": [null, null, null, null], "600 K": [null, null, null, null], "900 K": [null, null, null, null]}, "c": {"300 K": [null, null, null, null], "600 K": [null, null, null, null], "900 K": [null, null, null, null]}}, "conductivity_over_relaxation_time_1e18_per_ohm_m_s": {"300 K": [0.15, 1.5, 15, 110], "600 K": [0.14, 1.4, 14, 100], "900 K": [0.17, 1.3, 13, 97]}, "conductivity_over_relaxation_time_by_axis_1e18_per_ohm_m_s": {"a": {"300 K": [0.43, 4.3, 43, 310], "600 K": [0.41, 4.1, 40, 300], "900 K": [0.49, 3.8, 37, 280]}, "b": {"300 K": [null, null, null, null], "600 K": [null, null, null, null], "900 K": [null, null, null, null]}, "c": {"300 K": [null, null, null, null], "600 K": [null, null, null, null], "900 K": [null, null, null, null]}}, "undoped_seebeck_coefficient_microvolt_per_K": {"600 K": -254, "900 K": -120}, "undoped_seebeck_coefficient_with_scattering_by_density_of_states_microvolt_per_K": {"600 K": -214, "900 K": -200}, "undoped_seebeck_coefficient_by_axis_microvolt_per_K": {"a": {"600 K": -430, "900 K": -216}, "b": {"600 K": null, "900 K": 525}, "c": {"600 K": null, "900 K": null}}, "undoped_conductivity_over_relaxation_time_1e18_per_ohm_m_s": {"600 K": 0.0029, "900 K": 0.1}, "undoped_conductivity_over_relaxation_time_by_axis_1e18_per_ohm_m_s": {"a": {"600 K": 0.0074, "900 K": 0.27}, "b": {"600 K": 0.0012, "900 K": 0.036}, "c": {"600 K": null, "900 K": null}}, "undoped_carriers_of_each_sign_per_cm3": {"600 K": 1.3e+16, "900 K": 4.7e+17}, "fermi_level_above_the_conduction_band_bottom_eV": {"300 K": [-0.09, -0.03, 0.05, 0.33], "600 K": [-0.24, -0.12, 0.02, 0.33], "900 K": [-0.39, -0.22, -0.03, 0.31]}, "conductivity_mass_in_electron_masses": {"300 K": [0.19, 0.19, 0.19, 0.26], "600 K": [0.2, 0.2, 0.2, 0.27], "900 K": [0.21, 0.21, 0.22, 0.29]}, "seebeck_mass_in_electron_masses": {"300 K": [1.3, 1.3, 1.2, 0.59], "600 K": [1.1, 1.1, 1.0, 0.63], "900 K": [0.96, 0.96, 0.92, 0.66]}, "highest_power_factor_over_relaxation_time_1e10_W_per_m_K2_s": {"300 K": 29, "600 K": 56, "900 K": 77}, "doping_at_that_power_factor_per_cm3": {"300 K": 8e+19, "600 K": 1e+20, "900 K": 2e+20}, "seebeck_coefficient_at_that_power_factor_microvolt_per_K": {"300 K": -162, "600 K": -170, "900 K": -176}, "gap_of_these_bands_eV": 0.89}, "structure": {"cell": {"a": 8.048, "b": 3.58, "c": 11.667}, "sites": [["Sc", "2a", 0, 0, 0.0093], ["Sc", "2b", 0.5, 0, 0], ["Sc", "4c", 0.2411, 0, 0.3462], ["O", "2a", 0, 0, 0.4236], ["O", "2b", 0.5, 0, 0.4063], ["O", "4c", 0.246, 0, 0.9388], ["Se", "2a", 0, 0, 0.6968], ["Se", "4c", 0.3492, 0, 0.6712]], "relaxed_in": "r²SCAN", "starting_structure": "a calculated one, made by putting other elements into a structure from the Materials Project or the Crystallography Open Database and relaxing it with the learned potential PET-OMat"}, "ground_state": {"method": "r²SCAN", "program": "dft", "energy_above_hull_meV_per_atom": 49, "magnetic_order": "none"}, "notes_on_the_results": {"notes": ["The undoped crystal's own electrons and holes change the coefficient by 10 μV/K or more up to 10¹⁸ per cm³ at 900 K, and the second set's often at heavier doping and lower temperature too. Those values hang on the gap, and on giving electrons and holes the same relaxation time. r²SCAN usually makes a gap too narrow. HSE06 gives these bands a gap of 1.39 eV.", "The bands have a gap of 0.89 eV, against a gap of 0.90 eV without spin–orbit coupling.", "Within 0.3 eV of their bottom, the conduction bands have minima at the zone-boundary point k = (0.5, 0, 1) (one valley). Here k is in the reciprocal axes of the conventional cell. Valleys with a barrier of under 15 meV between them count as one. Where two bands cross, the interpolation can make the crossing look like a valley.", "The sums count the calculated bands' states within 1.2 eV of the band edges, with BoltzTraP2's limit on the Fermi function's argument (fd._FD_XMAX) set to 60. For the second set, our script finds the mean squared velocity at each energy in bins of 0.005 meV, on up to eight randomly shifted k-meshes.", "BoltzTraP2 interpolated the bands from 4,539 k-points that symmetry leaves distinct, and misses further points near the edges by about 1 meV. The crystal's lattice planes lie up to 8.0 Å apart, so each k-point near a band edge was put on a line of 12 across the zone, at right angles to those planes. As a check, the sums were repeated with lines of half as many, and with a Fourier series that is smoother from one line to the next, each time with other random shifts. That changes the given tables of Seebeck coefficients and conductivities by 5% or less, with a coefficient's size taken as at least 86 μV/K and at most 500. Any that it changes by over 5%, or doesn't give, is null, as is an axis's coefficient wherever its conductivity is. So is any mass or power factor that rests on one, or itself changes by over 10%, or whose best doping isn't settled.", "The undoped values hang on the gap, and the coefficient above all on the assumption that electrons and holes have the same relaxation time. At 600 K they hold only for a perfect crystal, since a real one's defects can outnumber so few carriers. At 300 K so few carriers cross the gap that they aren't given.", "The values without an axis are for grains of all orientations side by side. It can conduct under 5% as well along b and along c as it does at best, so the coefficient there is of little use, and a few carriers of the other sign can set it.", "The remaining notes are on the crystal's structure and ground state.", "At its size, the gap in r²SCAN is typically 20 to 40% too narrow, by our tests, and can be under half the real one."]}, "run_times": {"this_property": ["r²SCAN+SOC single point with band energies, 4 runs (11 atoms, 120 k-points): from 13 s (bands at 66 k-points) to 2.1 min (bands at 256 k-points) on 16 vCPUs, summing to 5.0 min.", "r²SCAN+SOC single point with band energies, 16 runs (11 atoms, 120 k-points, bands at 240 k-points): 89 s to 4.0 min each on 16 vCPUs (Intel Xeon), summing to 43 min.", "BoltzTraP2, band interpolation and Boltzmann transport, 2 runs (11 atoms, 12 bands): 2.5 min (2,977 irreducible k-points) and 5.5 min (4,539 irreducible k-points) on 16 vCPUs (AMD EPYC).", "BoltzTraP2, band interpolation and Boltzmann transport (11 atoms, 12 bands, 4,539 irreducible k-points): 1.9 min on 4 vCPUs (AMD EPYC).", "BoltzTraP2, band interpolation and search for valleys (11 atoms, 12 bands, 705 irreducible k-points): 20 s on 4 vCPUs (AMD EPYC).", "Together these used 15 vCPU-hours."]}}